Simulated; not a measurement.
{"formula": "Mg3Cu2Zn7", "space_group": "R-3m", "property": "optical response and colour of a metal", "method": {"name": "r²SCAN", "program": "dft", "known_error": "In our tests on 21 metals, its reflectance near 633 nm missed the measured one by 4 percentage points in the median, but by 19 to 28 in copper, TiN and AuAl₂, and in an earlier test by 38 in VN."}, "notes": ["The spectrum is that of independent particles, without local fields or spin–orbit coupling. The free electrons' damping isn't calculated, but taken as 0.1 eV. The transitions between bands are smeared by 0.1 eV, and their lifetimes, which would smooth peaks and dips, are left out.", "A reflectance is a flat surface's at normal incidence, and the colour is that of its mirror reflection in daylight. They and ε are means over polarisations. The film is free-standing and has that mean ε, and the sunlight is AM1.5G. The sphere is far smaller than the wavelength, and a value for a range is a mean over photon energy.", "The lowest plasmon is taken as the first energy at which ε₁ rises through zero with an ε₂ under 2, or under 5 if that zero is sharp. The strongest peak of energy loss can lie far higher. Over 8 eV ε₁ often grazes zero, so the plasmon can be many eV wide, and another zero could have counted. Its energy hasn't been tested against measurement."], "values": {"unscreened_plasma_energy_of_free_electrons_eV": 5.41, "least_unscreened_plasma_energy_over_polarisations_eV": 5.12, "polarisation_of_plasmon_and_onset": "along c", "lowest_plasmon_eV": 12.0, "interband_onset_eV": null, "reflectance_percent": {"450 nm": 74, "550 nm": 72, "633 nm": 77, "650 nm": 77}, "permittivity_at_633_nm": {"ε1": -25, "ε2": 25}, "interband_ε2": {"0.5 eV": 91, "0.75 eV": 71, "1 eV": 72, "1.25 eV": 64, "1.5 eV": 48, "2 eV": 23, "3 eV": 12, "5 eV": 2.9}, "plasmonic_quality_−ε1/ε2_at_633_nm": 0.97, "colour_CIELAB": {"L*": 89, "a*": 3, "b*": 0, "C*": 3}, "sunlight_absorbed_by_an_opaque_piece_percent": 24, "daylight_through_a_10_nm_film_percent": 17, "width_of_hyperbolic_range_eV": 0.0, "absorption_of_a_small_sphere_in_water_um2_per_um3": {"400 to 700 nm": 9.6, "700 to 1350 nm": 2.2}, "mean_interband_ε2_from_800_to_2500_nm": 68}, "structure": {"cell": {"a": 5.062, "c": 24.885}, "sites": [["Mg", "3a", 0, 0, 0], ["Mg", "6c", 0, 0, 0.1449], ["Cu", "6c", 0, 0, 0.3332], ["Zn", "3b", 0, 0, 0.5], ["Zn", "18h", 0.1657, 0.8343, 0.2518]], "relaxed_in": "r²SCAN", "starting_structure": "a calculated one from the Alexandria database"}, "ground_state": {"method": "r²SCAN", "program": "dft", "energy_above_hull_meV_per_atom": 33, "magnetic_order": "none"}, "notes_on_the_results": {"notes": ["The free electrons' plasma energy is 5.41 eV (5.1 across c and 6.0 along c). The plasmon is given for light polarised along c, where the crystal conducts best. With the transitions between bands, the lowest plasmon lies at 12.00 eV, where that polarisation's ε₁ rises through zero and ε₂, with the free electrons' part, is 0.71.", "For light polarised along c, the ε₂ of the transitions between bands is already over 1 at 0.3 eV, the lowest energy that is looked at, so no onset is given. A clear window, in which it stays under 1 just above the plasmon, is looked for only where the plasmon lies under 5 eV.", "At 633 nm, depending on the polarisation, it reflects 78% across c and 74% along c, a contrast of 4 points.", "The absorption of a small sphere of it in water has no strong, clear peak between 0.5 and 5 eV, but rises to 128 μm² per μm³ by 5 eV. The sphere's plasmon needs ε₁ near −3.5 and a small ε₂."]}, "run_times": {"this_property": ["r²SCAN single point with independent-particle optics (12 atoms, 392 k-points, 134 bands, k·p interpolation between the k-points): 1.8 min on 4 vCPUs (AMD EPYC)."]}}